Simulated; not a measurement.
{"formula": "Hg2TcF5", "space_group": "C2/m", "property": "magnetic ground state among collinear orders", "method": {"name": "r²SCAN+rVV10", "program": "dft", "known_error": "On oxides and halides that come out as metals without a U in our tests, it told rightly whether a magnet has a net moment or is an antiferromagnet in 25 of 44, and gave moments to 32 of 38 that have no magnetic order. Its competing phases and elements may have used any of our builds. Put on one zero, their energies agreed within 0.13 meV per atom in nine of ten, but about one magnetic run in fifty ended in another state."}, "notes": ["The moments are spins alone, and a site's is that within a sphere whose radius is about 0.4 of its atom's shortest bond. That holds only a third to three quarters of a 4d or 5d ion's spin.", "A label such as F1 counts that element's sites, in the structure's order.", "The values with spin–orbit coupling rest on a further run, with no atom moved and the spins started along c. All the others leave it out.", "The polarisation is averaged over about 0.1 eV.", "Without a U, r²SCAN+rVV10 can turn an insulating oxide or halide with moments into a metal.", "r²SCAN+rVV10 can give a metal moments that are too large, or that the real one lacks, and can choose the wrong order."], "caution": "Some of these results are doubtful; see the notes after them.", "structure": {"cell": {"a": 4.169, "b": 12.033, "c": 5.848, "beta": 108.57}, "sites": [["Hg", "4g", 0, 0.3195, 0], ["Tc", "2c", 0, 0, 0.5], ["F", "2d", 0, 0.5, 0.5], ["F", "4h", 0, 0.1589, 0.5], ["F", "4i", 0.1848, 0, 0.8506]], "relaxed_in": "r²SCAN+rVV10", "starting_structure": "a calculated one from the Alexandria database"}, "values": {"magnetic_order": "ferromagnetic", "kind_of_order_is_decided_in_this_method": false, "net_moment_μB_per_formula_unit": 3.21, "magnetisation_T": 0.27, "site_moments_μB": {"Tc": 1.81, "F1": 0.05, "F3": 0.06, "F2": 0.1}, "spin_polarisation_at_fermi_level_percent": 37, "with_spin_orbit": {"sizes_of_spin_moments_μB": {"Tc": 1.81}, "net_spin_moment_μB_per_formula_unit": 3.23}, "without_it_on_the_same_k_points": {"sizes_of_spin_moments_μB": {"Tc": 1.82}, "net_spin_moment_μB_per_formula_unit": 3.25}, "list_of_orders": [{"order": "parallel spins", "energy_meV_per_magnetic_atom": 0}, {"order": "spins opposed in none of the Tc–Tc pairs at 4.19 Å, none at 5.81 Å and all at 6.33 Å", "energy_meV_per_magnetic_atom": 1.5}, {"order": "spins opposed in none of the Tc–Tc pairs at 4.19 Å, all at 5.81 Å and none at 6.33 Å", "energy_meV_per_magnetic_atom": 2.4}, {"order": "spins opposed in none of the Tc–Tc pairs at 4.19 Å, all at 5.81 Å and all at 6.33 Å", "energy_meV_per_magnetic_atom": 2.5}, {"order": "spins opposed in all of the Tc–Tc pairs at 4.19 Å, none at 5.81 Å and half at 6.33 Å", "energy_meV_per_magnetic_atom": 89}]}, "ground_state": {"method": "r²SCAN+rVV10", "program": "dft", "energy_above_hull_meV_per_atom": 60}, "notes_on_the_results": {"notes": ["By their coarse meshes of k-points, the list's energies can be several meV off.", "The crystal's relaxation began in space group Cm with 8 atoms in the primitive cell, and ended within 0.03 Å of the higher symmetry of space group C2/m.", "The crystal's strongest bonds, judged by their lengths, formed chains before its relaxation, and now form a three-dimensional network.", "The magnetic order is undecided, since the lowest states are too close to rank with confidence. One of them has opposed spins and no net moment, and the values are for another. The pairs that F bridges at over 140° are Tc–F–Tc at 4.17 Å (180°).", "This is the lowest state found from 12 collinear starts. The list's distances and energies, per Tc, are from rougher runs with fewer k-points, on the structure relaxed from parallel spins. With the two compared states relaxed and with the full k-points, the best other state lies 1.7 meV per Tc higher. The list leaves out further states, from +80 up."]}}